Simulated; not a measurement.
{"formula": "VP4O12", "space_group": "Pbcn", "property": "effective masses", "method": {"name": "r²SCAN+U without spin–orbit coupling or phonons, as the bare bands' conductivity masses, averaged over each edge's carriers at 300 K", "program": "The DFT code and BoltzTraP2 26.3.1"}, "notes": ["A carrier's mass is the harmonic mean over directions.", "The distance to the next band is the least at one k-point, among the states within 0.1 eV of the edge.", "A density-of-states mass is that of one band with both spins which would hold as many carriers.", "The moments are held in their order, which a real crystal may have lost at 300 K. Another order, even of nearly the same energy, can halve or double a heavy mass.", "Values are capped at 50 mₑ. A heavier mass is only rough, and the interpolation's noise can make it far too light.", "These masses can depend strongly on the U, and with the same U two codes differed by a quarter in one of our tests. Real carriers in such a crystal may hop as small polarons, which are left out.", "Coordinates of k are in the reciprocal axes of the conventional cell.", "The remaining notes are on the crystal's structure and ground state.", "r²SCAN+U can choose the wrong magnetic order, or give one to a crystal that really has none.", "A U can give moments to a compound with one d electron that really has none, as it does the metal SrVO₃, and VO₂, whose ions really pair."], "caution": "Some of these results are doubtful; see the notes after them.", "values": {"electron_mass_mₑ": 16, "electron_masses_by_direction_mₑ": {"along c": 5.5, "along b": "over 50", "along a": "over 50"}, "electron_density_of_states_mass_mₑ": 9.7, "effective_density_of_conduction_states_at_300_K_per_cm3": 7.6e+20, "conduction_bottom_at": "zone-boundary point k = (0, 0.5, 0)", "distance_to_the_next_conduction_band_of_its_spin_eV": 0.0, "distance_to_the_conduction_bottom_of_the_other_spin_eV": 0.78, "hole_mass_mₑ": 13, "hole_masses_by_direction_mₑ": {"along c": 5.0, "along b": "over 50", "along a": "over 50"}, "hole_density_of_states_mass_mₑ": 6.7, "effective_density_of_valence_states_at_300_K_per_cm3": 4.4e+20, "valence_top_at": "Γ", "distance_to_the_next_valence_band_of_its_spin_eV": 0.0, "distance_to_the_valence_top_of_the_other_spin_eV": 0.95}, "structure": {"cell": {"a": 13.002, "b": 7.985, "c": 8.977}, "sites": [["V", "4c", 0, 0.1593, 0.25], ["P", "8d", 0.1516, 0.3198, 0.0043], ["P", "8d", 0.1452, 0.047, 0.5202], ["O", "8d", 0.0666, 0.0251, 0.6414], ["O", "8d", 0.073, 0.3033, 0.1304], ["O", "8d", 0.13, 0.4236, 0.8757], ["O", "8d", 0.1134, 0.1569, 0.3929], ["O", "8d", 0.1787, 0.1299, 0.9587], ["O", "8d", 0.2449, 0.1251, 0.5919]], "relaxed_in": "r²SCAN+U (U = 1 eV on V)", "starting_structure": "a calculated one from the Materials Project"}, "ground_state": {"method": "r²SCAN+U", "program": "dft", "energy_above_hull_meV_per_atom": 14, "magnetic_order": "ferromagnetic", "kind_of_order_is_decided_in_this_method": false}, "notes_on_the_results": {"notes": ["The conduction band comes within 0.02 eV of its bottom at Γ too.", "Electrons, whose edge lies at the zone-boundary point k = (0, 0.5, 0): 5.49 mₑ along c, 230 along b and 570 along a, with a harmonic mean of 15.9. Their band comes within 0.02 eV of that edge at Γ, where the gap counts as direct. Their density-of-states mass, that of one band with both spins which would hold as many carriers as all their valleys do, is 9.74 mₑ. Two bands of one spin meet at the edge, to within 5 meV. The other spin's edge lies about 0.78 eV higher.", "Holes, whose edge lies at Γ: 4.95 mₑ along c, 66 along b and 150 along a, with a harmonic mean of 13.4. Their density-of-states mass, that of one band with both spins which would hold as many carriers as all their valleys do, is 6.71 mₑ. At the edge's own wavevector, the next band of its spin lies 0.02 eV lower. Among the states within 0.1 eV of the edge, that vertical distance falls to zero. The other spin's edge lies about 0.95 eV lower.", "The gap of these bands, 1.31 eV, is well under HSE06's, 2.94, but HSE06 can overstate the gaps of such compounds, so either may be the nearer.", "The remaining notes are on the crystal's structure and ground state.", "The magnetic order is undecided, since the lowest states are too close to rank with confidence."], "on_the_method": {"known_error": "We have no test on magnets or on bands as narrow as its electrons' and holes', whose masses depend strongly on the functional and the U, and whose real carriers often hop as small polarons."}}, "run_times": {"this_property": ["r²SCAN+U single point with band energies, 8 runs (68 atoms, 48 k-points, spin-polarised): from 53 s (bands at 1 k-point) to 10 min (bands at 160 k-points) on 16 vCPUs (Intel Xeon), summing to 33 min.", "BoltzTraP2, band interpolation and Boltzmann transport (68 atoms, 12 bands, 109 irreducible k-points): 3 s on 4 vCPUs (AMD EPYC).", "Together these used 8.9 vCPU-hours."]}}